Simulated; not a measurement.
{"formula": "Cm2SeF4", "space_group": "R-3m", "property": "band gap", "method": {"name": "HSE06, without phonons or spin–orbit coupling, but for the values that name the coupling", "program": "dft", "known_error": "We have no test on such magnets, and in our tests on four magnetic dioxides of actinides HSE06 missed the measured gap by 0.3 eV on average."}, "notes": ["Whether the gap is direct is judged in the zone of the magnetic cell, which is twice as large as the crystal's primitive cell and folds its bands.", "That is with the moments along c, and is only an estimate, since a magnet's band edges may be other states in the two methods.", "The remaining notes are on the crystal's structure and ground state.", "Nearly all the compounds of Cm from which the hull is built are copies of like elements' compounds, so a missing competing phase is likelier than usual.", "r²SCAN can choose the wrong magnetic order, or give one to a crystal that really has none."], "structure": {"cell": {"a": 4.089, "c": 22.729}, "sites": [["Cm", "6c", 0, 0, 0.2434], ["Se", "3a", 0, 0, 0], ["F", "6c", 0, 0, 0.1397], ["F", "6c", 0, 0, 0.4317]], "relaxed_in": "r²SCAN", "starting_structure": "a calculated one, made by putting other elements into a structure from the Materials Project or the Crystallography Open Database, with its cell estimated from like compounds, by learned potentials and a fit to DFT's volumes"}, "values": {"band_gap_eV": 4.38, "gap_type": "direct", "least_direct_gap_eV": 4.38, "band_gap_with_spin_orbit_eV": 4.02}, "ground_state": {"method": "r²SCAN", "program": "dft", "energy_above_hull_meV_per_atom": 0, "band_gap_eV": 3.03, "band_gap_with_spin_orbit_eV": 2.67, "magnetic_order": "antiferromagnetic"}, "notes_on_the_results": {"notes": ["The gap with spin–orbit coupling is HSE06's, less the 0.36 eV that the coupling takes from the gap in r²SCAN on this structure."]}, "run_times": {"this_property": ["HSE06 single point with band energies (14 atoms, 25 k-points, bands at 4 k-points, spin-polarised): 97 s on 16 vCPUs (Intel Xeon)."]}}